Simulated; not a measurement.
{"series": "Core levels after adsorption of AlF3 on the metals, nitrides and oxides that meet in selective deposition", "what_changes": "the surface", "about": "These values are gathered from the members' own records, and the series may have further members that aren't given here. A pair of members is compared in the methods that have both. The methods disagree on it if two put it in opposite orders, each by more than any stated margin, and it's otherwise too close to tell if one is within that margin. Signs are counted likewise. A percentage is null where the mean size is within the margin. Agreement between methods doesn't show that they're right.", "quantities": [{"quantity": "shift from free AlF3's Al bonded to 3 F, in eV", "methods_and_checks": ["Plane-wave PAW DFT in VASP 6.6.1, as the difference of total energies with and without a core hole, corrected on a surface for the hole's periodic images. Each functional takes the same structure, which r²SCAN+rVV10 in our DFT code relaxed, mostly from a learned potential's proposal. Each element's binding energies are tied to one measured line, so the functionals' agreement on their size shows little, and it's their changes between members that test them. The runs have a frozen core, and on our test molecules r²SCAN's 2p shifts of Al, Si, P and S were on average 6 to 7% larger than all-electron PySCF's, by up to 0.6 eV, and some metals' were off by as large a share or more. A small shift whose initial- and final-state parts nearly cancel can be off by a larger one. A member with unlike atoms of an element gives the sort that its note names. Unless the quantity names an element, that atom can be of another element from one member to the next, as the one that binds comes first. Outside metals each face has its own zero, its vacuum level, so a change of binding energy between faces includes that of their potentials, and spectra wouldn't show it as it stands. Members can differ in their site and coverage, and their own records have the known errors."], "members": [{"member": "bare Cu(111)", "note": "2p3/2 of Al in AlF3, bonded to 3 F, and to Cu of the surface; counted from free AlF3's Al bonded to 3 F; its sort is unchecked against measurements", "r²SCAN": -5.26, "RPBE": -5.28, "PBEsol": -5.13}, {"member": "hydroxylated α-Al₂O₃(0001), with 15.3 bridging OH per nm²", "note": "2p3/2 of Al in AlF3, bonded to 3 F, and to O of the surface; counted from free AlF3's Al bonded to 3 F; its sort is unchecked against measurements", "r²SCAN": -4.05, "HSE06": -4.12, "PBEsol": -4.08}, {"member": "α-cristobalite SiO₂(101) with 4.9 single silanols per nm²", "note": "2p3/2 of Al in AlF3, bonded to 3 F, and to O of the surface; counted from free AlF3's Al bonded to 3 F; its sort is unchecked against measurements", "r²SCAN": -2.37, "HSE06": -2.4, "PBEsol": -2.41}], "agreement": {"margin": 0.1, "all methods": {"on_each_member's_sign": {"agree": 3, "disagree": 0}, "on_each_pair's_order": {"agree": 3, "disagree": 0}}, "PBEsol against r²SCAN": {"on_each_member's_sign": {"agree": 3, "disagree": 0}, "on_each_pair's_order": {"agree": 3, "disagree": 0}, "mean_difference": 0.02, "mean_absolute_difference_as_percent_of_the_mean_size": 1.7, "mean_absolute_difference_in_changes_between_members_as_percent_of_their_mean_size": 5.9}, "HSE06 against r²SCAN": {"on_each_member's_sign": {"agree": 2, "disagree": 0}, "on_each_pair's_order": {"agree": 1, "disagree": 0}, "mean_difference": -0.05, "mean_absolute_difference_as_percent_of_the_mean_size": 1.6, "mean_absolute_difference_in_changes_between_members_as_percent_of_their_mean_size": 2.4}}}, {"quantity": "shift from free AlF3's F bonded to Al, in eV", "methods_and_checks": ["Plane-wave PAW DFT in VASP 6.6.1, as the difference of total energies with and without a core hole, corrected on a surface for the hole's periodic images. Each functional takes the same structure, which r²SCAN+rVV10 in our DFT code relaxed, mostly from a learned potential's proposal. Each element's binding energies are tied to one measured line, so the functionals' agreement on their size shows little, and it's their changes between members that test them. The runs have a frozen core, and on our test molecules r²SCAN's 2p shifts of Al, Si, P and S were on average 6 to 7% larger than all-electron PySCF's, by up to 0.6 eV, and some metals' were off by as large a share or more. A small shift whose initial- and final-state parts nearly cancel can be off by a larger one. A member with unlike atoms of an element gives the sort that its note names. Unless the quantity names an element, that atom can be of another element from one member to the next, as the one that binds comes first. Outside metals each face has its own zero, its vacuum level, so a change of binding energy between faces includes that of their potentials, and spectra wouldn't show it as it stands. Members can differ in their site and coverage, and their own records have the known errors."], "members": [{"member": "bare Cu(111)", "note": "1s of F in AlF3, bonded to Al, and to Cu of the surface; counted from free AlF3's F bonded to Al; its sort is unchecked against measurements", "r²SCAN": -4.05, "RPBE": -4.17, "PBEsol": -4.03}, {"member": "hydroxylated α-Al₂O₃(0001), with 15.3 bridging OH per nm²", "note": "1s of F in AlF3, bonded to Al; counted from free AlF3's F bonded to Al; its sort is unchecked against measurements", "r²SCAN": -3.13, "HSE06": -3.19, "PBEsol": -3.16}, {"member": "α-cristobalite SiO₂(101) with 4.9 single silanols per nm²", "note": "1s of F in AlF3, bonded to Al; the mean of 1 at -2.03 and 2 at -1.62 in r²SCAN; counted from free AlF3's F bonded to Al; its sort is unchecked against measurements", "r²SCAN": -1.75, "HSE06": -1.77, "PBEsol": -1.78}], "agreement": {"margin": 0.1, "all methods": {"on_each_member's_sign": {"agree": 3, "disagree": 0}, "on_each_pair's_order": {"agree": 3, "disagree": 0}}, "PBEsol against r²SCAN": {"on_each_member's_sign": {"agree": 3, "disagree": 0}, "on_each_pair's_order": {"agree": 3, "disagree": 0}, "mean_difference": -0.0133, "mean_absolute_difference_as_percent_of_the_mean_size": 0.9, "mean_absolute_difference_in_changes_between_members_as_percent_of_their_mean_size": 2.2}, "HSE06 against r²SCAN": {"on_each_member's_sign": {"agree": 2, "disagree": 0}, "on_each_pair's_order": {"agree": 1, "disagree": 0}, "mean_difference": -0.04, "mean_absolute_difference_as_percent_of_the_mean_size": 1.6, "mean_absolute_difference_in_changes_between_members_as_percent_of_their_mean_size": 2.9}}}, {"quantity": "shift from the substrate's own line, of a surface atom that the species has changed, in eV", "methods_and_checks": ["Plane-wave PAW DFT in VASP 6.6.1, as the difference of total energies with and without a core hole, corrected on a surface for the hole's periodic images. Each functional takes the same structure, which r²SCAN+rVV10 in our DFT code relaxed, mostly from a learned potential's proposal. Each element's binding energies are tied to one measured line, so the functionals' agreement on their size shows little, and it's their changes between members that test them. The runs have a frozen core, and on our test molecules r²SCAN's 2p shifts of Al, Si, P and S were on average 6 to 7% larger than all-electron PySCF's, by up to 0.6 eV, and some metals' were off by as large a share or more. A small shift whose initial- and final-state parts nearly cancel can be off by a larger one. A member with unlike atoms of an element gives the sort that its note names. Unless the quantity names an element, that atom can be of another element from one member to the next, as the one that binds comes first. Outside metals each face has its own zero, its vacuum level, so a change of binding energy between faces includes that of their potentials, and spectra wouldn't show it as it stands. Members can differ in their site and coverage, and their own records have the known errors."], "members": [{"member": "bare Cu(111)", "note": "2p3/2 of surface Cu bonded to 9 Cu, and to F of the species; its sort is unchecked against measurements", "r²SCAN": -0.31, "RPBE": -0.32, "PBEsol": -0.32}, {"member": "hydroxylated α-Al₂O₃(0001), with 15.3 bridging OH per nm²", "note": "1s of surface O bonded to H and 2 Al, and to Al of the species; its sort is unchecked against measurements", "r²SCAN": 2.8, "HSE06": 2.83, "PBEsol": 2.62}, {"member": "α-cristobalite SiO₂(101) with 4.9 single silanols per nm²", "note": "1s of surface O bonded to H and Si, and to Al of the species; its sort is unchecked against measurements", "r²SCAN": 2.48, "HSE06": 2.51, "PBEsol": 2.37}], "agreement": {"margin": 0.1, "all methods": {"on_each_member's_sign": {"agree": 3, "disagree": 0}, "on_each_pair's_order": {"agree": 3, "disagree": 0}}, "PBEsol against r²SCAN": {"on_each_member's_sign": {"agree": 3, "disagree": 0}, "on_each_pair's_order": {"agree": 3, "disagree": 0}, "mean_difference": -0.1, "mean_absolute_difference_as_percent_of_the_mean_size": 5.4, "mean_absolute_difference_in_changes_between_members_as_percent_of_their_mean_size": 5.5}, "HSE06 against r²SCAN": {"on_each_member's_sign": {"agree": 2, "disagree": 0}, "on_each_pair's_order": {"agree": 1, "disagree": 0}, "mean_difference": 0.03, "mean_absolute_difference_as_percent_of_the_mean_size": 1.1, "mean_absolute_difference_in_changes_between_members_as_percent_of_their_mean_size": 0.0}}}, {"quantity": "Al 2p3/2 binding energy from the clean face's vacuum level, in eV", "methods_and_checks": ["Plane-wave PAW DFT in VASP 6.6.1, as the difference of total energies with and without a core hole, corrected on a surface for the hole's periodic images. Each functional takes the same structure, which r²SCAN+rVV10 in our DFT code relaxed, mostly from a learned potential's proposal. Each element's binding energies are tied to one measured line, so the functionals' agreement on their size shows little, and it's their changes between members that test them. The runs have a frozen core, and on our test molecules r²SCAN's 2p shifts of Al, Si, P and S were on average 6 to 7% larger than all-electron PySCF's, by up to 0.6 eV, and some metals' were off by as large a share or more. A small shift whose initial- and final-state parts nearly cancel can be off by a larger one. A member with unlike atoms of an element gives the sort that its note names. Unless the quantity names an element, that atom can be of another element from one member to the next, as the one that binds comes first. Outside metals each face has its own zero, its vacuum level, so a change of binding energy between faces includes that of their potentials, and spectra wouldn't show it as it stands. Members can differ in their site and coverage, and their own records have the known errors."], "members": [{"member": "hydroxylated α-Al₂O₃(0001), with 15.3 bridging OH per nm²", "note": "2p3/2 of Al in AlF3, bonded to 3 F, and to O of the surface; its sort is unchecked against measurements", "r²SCAN": 79.5, "HSE06": 79.49, "PBEsol": 79.29}, {"member": "α-cristobalite SiO₂(101) with 4.9 single silanols per nm²", "note": "2p3/2 of Al in AlF3, bonded to 3 F, and to O of the surface; its sort is unchecked against measurements", "r²SCAN": 81.19, "HSE06": 81.21, "PBEsol": 80.96}], "agreement": {"margin": 0.1, "all methods": {"on_each_member's_sign": {"agree": 2, "disagree": 0}, "on_each_pair's_order": {"agree": 1, "disagree": 0}}, "HSE06 against r²SCAN": {"on_each_member's_sign": {"agree": 2, "disagree": 0}, "on_each_pair's_order": {"agree": 1, "disagree": 0}, "mean_difference": 0.005, "mean_absolute_difference_as_percent_of_the_mean_size": 0.0, "mean_absolute_difference_in_changes_between_members_as_percent_of_their_mean_size": 1.8}, "PBEsol against r²SCAN": {"on_each_member's_sign": {"agree": 2, "disagree": 0}, "on_each_pair's_order": {"agree": 1, "disagree": 0}, "mean_difference": -0.22, "mean_absolute_difference_as_percent_of_the_mean_size": 0.3, "mean_absolute_difference_in_changes_between_members_as_percent_of_their_mean_size": 1.2}}}, {"quantity": "F 1s binding energy from the clean face's vacuum level, in eV", "methods_and_checks": ["Plane-wave PAW DFT in VASP 6.6.1, as the difference of total energies with and without a core hole, corrected on a surface for the hole's periodic images. Each functional takes the same structure, which r²SCAN+rVV10 in our DFT code relaxed, mostly from a learned potential's proposal. Each element's binding energies are tied to one measured line, so the functionals' agreement on their size shows little, and it's their changes between members that test them. The runs have a frozen core, and on our test molecules r²SCAN's 2p shifts of Al, Si, P and S were on average 6 to 7% larger than all-electron PySCF's, by up to 0.6 eV, and some metals' were off by as large a share or more. A small shift whose initial- and final-state parts nearly cancel can be off by a larger one. A member with unlike atoms of an element gives the sort that its note names. Unless the quantity names an element, that atom can be of another element from one member to the next, as the one that binds comes first. Outside metals each face has its own zero, its vacuum level, so a change of binding energy between faces includes that of their potentials, and spectra wouldn't show it as it stands. Members can differ in their site and coverage, and their own records have the known errors."], "members": [{"member": "hydroxylated α-Al₂O₃(0001), with 15.3 bridging OH per nm²", "note": "1s of F in AlF3, bonded to Al; its sort is unchecked against measurements", "r²SCAN": 690.0, "HSE06": 689.91, "PBEsol": 689.99}, {"member": "α-cristobalite SiO₂(101) with 4.9 single silanols per nm²", "note": "1s of F in AlF3, bonded to Al; the mean of 1 at 691.10 and 2 at 691.52 in r²SCAN; its sort is unchecked against measurements", "r²SCAN": 691.38, "HSE06": 691.33, "PBEsol": 691.37}], "agreement": {"margin": 0.1, "all methods": {"on_each_member's_sign": {"agree": 2, "disagree": 0}, "on_each_pair's_order": {"agree": 1, "disagree": 0}}, "HSE06 against r²SCAN": {"on_each_member's_sign": {"agree": 2, "disagree": 0}, "on_each_pair's_order": {"agree": 1, "disagree": 0}, "mean_difference": -0.07, "mean_absolute_difference_as_percent_of_the_mean_size": 0.0, "mean_absolute_difference_in_changes_between_members_as_percent_of_their_mean_size": 2.9}, "PBEsol against r²SCAN": {"on_each_member's_sign": {"agree": 2, "disagree": 0}, "on_each_pair's_order": {"agree": 1, "disagree": 0}, "mean_difference": -0.01, "mean_absolute_difference_as_percent_of_the_mean_size": 0.0, "mean_absolute_difference_in_changes_between_members_as_percent_of_their_mean_size": 0.0}}}]}